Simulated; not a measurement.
{"step": "HBr* + O* → OH* + Br*", "face": "Mo(111)", "about": "Part of a network of reactions for the thermal atomic layer deposition of Mo on itself. The slab was cut from the crystal at rev-vdW-DF2's lattice (a = 3.149 Å), and is 9.7 Å thick, with its lowest 50% of atoms held. In rev-vdW-DF2 its surface energy is 8% above that of the lowest face that was tried, (110). In rev-vdW-DF2's tests of this slab with Cl, CO and an adatom, a finer k-mesh than the energies' moved an energy of adsorption by up to 0.03 eV (1.5%), a wider cell (where the site was the same) by 0.010 eV (0.6%), and more held layers by 0.06 eV (3.7%), where the percentages are of those energies' mean size.", "method": "Plane-wave PAW DFT in our DFT code. rev-vdW-DF2 made the structures and vibrations, from starts that learned potentials proposed, and r²SCAN+rVV10, optB88-vdW and RPBE are single points on those structures. optB88-vdW is close kin to rev-vdW-DF2, so their agreement shows little, and RPBE has no dispersion, so it binds large fragments too weakly. A star marks what is adsorbed. Each fragment is alone in its cell on a clean face, where a film that grows is crowded and rough. Energies are electronic, with no zero-point energy unless they say so. The slab is Mo84, with its lowest 42 atoms held, in a cell of 1.20 nm² by 27.5 Å, with a dipole correction. Its k-mesh is 2×2 shifted for structures and 3×3 shifted for energies, which are extrapolated from a Gaussian smearing of 0.2 eV. Each energy had a search for lower electronic states. rev-vdW-DF2's also tested for a magnet, and the other methods have spin only where it found one. Wavenumbers are with the slab held still, so by the reduced mass the stretch of a bond to one of its atoms is too low, by up to about half where that atom is much the lighter. Reactants and products are each at their lowest found, and apart, from runs that aren't among those timed here. Atoms count as bonded within 1.22 times the sum of their covalent radii plus 0.1 Å, and hollows of different stacking aren't told apart.", "search": "The learned potential PET-MAD began 18 scans and 40 guesses with the bonds half made, and refined the lowest, which it also tried at 24 other places. Another learned potential climbed from 32 copies of the lowest tops. DFT tried 4 of the lowest paths, and a lower one may exist. Moves between sites and conformers are taken to be faster than the step. One calculator jumped between all these structures, which is the likely cause of any warning on its trajectory's energy.", "known_errors": ["Against 15 barriers of small molecules on Ru, Rh, Ir and NiAl, derived from measurements (three are those of functionals that match molecular beams, one of them RPBE), the mean absolute error was 0.41 eV (46% of the mean size) in rev-vdW-DF2, 0.50 (55%) in r²SCAN+rVV10, 0.35 (39%) in optB88-vdW and 0.16 (18%) in RPBE. On average rev-vdW-DF2 put the 7 from the gas 0.56 eV (77%) too low, the 5 splittings on the surface 0.29 eV (31%) too low and the 3 recombinations 0.28 eV (22%) too high. In rev-vdW-DF2, 29 differences between them of over 0.2 eV (0.87 on average) were 58% off, and 86% had the right sign. So rev-vdW-DF2 missed our pass mark (0.2 eV and 25%, with differences under 50% off and 85% right in sign). RPBE met it. Trends between faces are barely tested. No measured case had a halogen, a precursor or a large ligand, or was on Mo or a silicide.", "A random 162 steps were searched again on PET-MAD alone, about three times as hard and from another seed. In rev-vdW-DF2 its top was over 0.1 eV lower (about 14% of a typical barrier) in 24, and that much higher in 11. Only 10 of the lower ones were converged saddles that lead to the products, and those were at most 0.5 eV lower.", "As a test of the program alone, VASP made r²SCAN+rVV10 single points on the same structures for 1099 steps of smaller fragments without spin. Its barriers differed from our DFT code's by a mean 0.004 eV (0.6% of their mean size), and by at most 0.03."], "outcome": "The top is a saddle that was converged on DFT's forces, with a negative curvature along its mode. DFT relaxations from its two sides gave the structures before and after it. Those could stop at 0.05 eV/Å, so either may be a shelf and no true minimum.", "top_above_the_reactants_eV": {"rev-vdW-DF2": 0.02, "r²SCAN+rVV10": -0.01, "optB88-vdW": 0.02, "RPBE": 0.04, "range": "0.05 eV, of values near zero (0.03 eV without RPBE)"}, "reaction_energy_eV": {"rev-vdW-DF2": -1.87, "r²SCAN+rVV10": -2.14, "optB88-vdW": -1.9, "RPBE": -1.96, "range": "0.27 eV, 14% of their mean size (0.27 eV without RPBE)", "signs": "agree"}, "rates": {"about": "By transition-state theory, at kT/h over the highest in free energy of the top and the two sides, with no tunnelling, diffusion or count of equivalent paths. Where two fragments meet, a constant is per site, and is to be multiplied by both coverages. The adsorbate's atoms vibrate harmonically on a rigid slab, with imaginary modes and those under 50 cm⁻¹ raised to that, which understates the entropy of what is loosely bound.", "°C": [200, 300, 400], "forward": {"rev-vdW-DF2_zero_point_change_to_the_top_eV": 0.0, "rev-vdW-DF2_prefactor_over_the_top_at_300_°C_per_s": "2.4e+12", "log10_rate_constant_per_s": {"rev-vdW-DF2": [12.2, 12.2, 12.3], "r²SCAN+rVV10": [12.5, 12.5, 12.5], "optB88-vdW": [12.2, 12.3, 12.3], "RPBE": [12.0, 12.1, 12.1], "range": [0.5, 0.4, 0.4], "range_without_RPBE": [0.3, 0.3, 0.2]}}, "backward": {"rev-vdW-DF2_zero_point_change_to_the_top_eV": -0.12, "rev-vdW-DF2_prefactor_over_the_top_at_300_°C_per_s": "3.0e+12", "log10_rate_constant_per_s": {"rev-vdW-DF2": [-6.5, -3.1, -0.8], "r²SCAN+rVV10": [-9.0, -5.2, -2.6], "optB88-vdW": [-6.7, -3.3, -1.0], "RPBE": [-7.6, -4.1, -1.6], "range": [2.5, 2.1, 1.8], "range_without_RPBE": [2.5, 2.1, 1.8]}}}, "in_rev-vdW-DF2": {"apart": {"HBr*": "Br to 1 Mo", "O*": "O to 4 Mo", "Br*": "Br to 3 Mo", "OH*": "O to 2 Mo"}, "along_the_path": {"before": {"eV_against_the_top_on_the_structures_mesh": -0.04, "parting_Br1–H2_Å": 1.48, "forming_H2–O3_Å": 3.54, "bonded": "Br to 1 Mo; O to 4 Mo"}, "top": {"eV_against_the_top_on_the_structures_mesh": 0.0, "parting_Br1–H2_Å": 1.46, "forming_H2–O3_Å": 2.13, "bonded": "Br to 1 Mo; O to 4 Mo"}, "after": {"eV_against_the_top_on_the_structures_mesh": -1.97, "parting_Br1–H2_Å": 4.01, "forming_H2–O3_Å": 0.97, "bonded": "Br to 3 Mo; O to 2 Mo"}}, "at_the_top": {"bonds_to_the_slab_Å": {"Br1–Mo(s)": [2.84], "O3–Mo(s)": [2.05, 2.19, 2.2, 2.23]}, "own_bonds_Å": {"Br1–H2": 1.46}, "bader_charge_e": -1.13, "bader_charges_e": {"Br1": -0.17, "H2": 0.19, "O3": -1.14}, "work_function_eV": {"clean": 4.27, "with_it": 4.04}, "d_band_centre_of_the_bonded_atoms_when_clean_eV": -0.17, "largest_move_of_a_slab_atom_Å": 0.18, "wavenumbers_cm-1": "70i 18 81 142 288 300 344 468 2250", "structure_Å": "Br1 0.00 0.00 2.83; H2 0.01 -1.42 2.50; O3 0.13 -2.20 0.53; Mo(s) 0.46 -0.06 0.03; Mo(s) 1.27 -2.37 -1.34; Mo(s) -1.46 -1.86 -0.71; Mo(s) -0.37 -4.28 0.01"}}, "run_times": ["a search for a fragment's poses with the learned potential PET-MAD (86 atoms): 146 s on 16 vCPUs (Intel Xeon).", "a search for a step's saddles with the learned potential PET-MAD (87 atoms): 1,820 s on 16 vCPUs (AMD EPYC).", "rev-vdW-DF2 search for a saddle and its ends in our DFT code, with the learned potential PET-MAD choosing the steps, 2 runs (87 atoms): 1,503 to 2,033 s each on 16 vCPUs (AMD EPYC, Intel Xeon).", "rev-vdW-DF2 relaxation of a slab in our DFT code (84 atoms): 71 s on 16 vCPUs (Intel Xeon).", "rev-vdW-DF2 single point on a slab in our DFT code, with a search for lower electronic states, 3 runs (84 to 87 atoms): 73 to 597 s each on 16 vCPUs (AMD EPYC, Intel Xeon).", "r²SCAN+rVV10 single point on a slab in our DFT code, with a search for lower electronic states, 2 runs (84 to 87 atoms): 220 to 483 s each on 16 vCPUs (AMD EPYC, Intel Xeon).", "optB88-vdW single point on a slab in our DFT code, with a search for lower electronic states, 2 runs (84 to 87 atoms): 70 to 226 s each on 16 vCPUs (AMD EPYC, Intel Xeon).", "RPBE single point on a slab in our DFT code, with a search for lower electronic states, 2 runs (84 to 87 atoms): 80 to 95 s each on 16 vCPUs (AMD EPYC, Intel Xeon).", "searches for saddles and their ends with a learned potential, and not DFT (87 atoms): 35 s on one shared H100.", "rev-vdW-DF2 force constants of an adsorbate by finite differences in our DFT code (87 atoms): 1,245 s on 16 vCPUs (Intel Xeon)."]}